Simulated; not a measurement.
{"formula": "Cs3Ca2PbI9", "space_group": "P-3m1", "property": "relaxed structure and formation energy", "method": {"name": "r²SCAN+rVV10", "program": "dft"}, "notes": ["A learned potential took the relaxation's first steps, and DFT finished it. No distortion of lower symmetry was looked for, except any that an order of spins or orbitals brings, so the crystal may be unstable against one.", "The values with spin–orbit coupling rest on a further run, with no atom moved. All the others leave it out. In our tests on four compounds of Pb, formation energies lay 0.12 eV per atom below measured enthalpies on average without the coupling, and 0.03 below with it.", "The hull is built from a list of measured and predicted phases of these elements, in the same method. Most of those were relaxed by a learned potential and then loosely by DFT, which in a few left the potential's cell as it was.", "Without spin–orbit coupling, which lowers free atoms of Tl, Pb, Bi and Po, the cohesive energy is too high.", "A label such as Cs1 counts that element's sites, in the structure's order.", "The formation energy is relative to bcc Cs, fcc Ca, fcc Pb and solid I₂.", "Our list of phases has no other structure of this formula, so none was compared.", "Without spin–orbit coupling, the gap in r²SCAN+rVV10 of a halide of Tl or Pb is typically about 10% too narrow.", "With spin–orbit coupling a gap in r²SCAN+rVV10 is usually too narrow, so it needn't be nearer the real one than the gap without."], "values": {"formation_energy_eV_per_atom": -1.591, "energy_above_hull_meV_per_atom": 47, "cohesive_energy_eV_per_atom": 3.12, "band_gap_eV": 3.62, "gap_is_direct": true, "least_direct_gap_eV": 3.62, "density_g_per_cm3": 4.31, "volume_Å3_per_atom": 46.97, "magnetic_order": "none", "formation_energy_with_spin_orbit_eV_per_atom": -1.56, "band_gap_with_spin_orbit_eV": 2.78, "least_direct_gap_with_spin_orbit_eV": 2.78, "dimensions_of_bonding": 3, "is_polar": false, "nearest_neighbours_Å": {"Ca–I": 3.05, "Pb–I": 3.14, "Cs–I": 4.35}, "neighbours": {"Cs1": "12 I (6 at 4.35 and 6 at 4.36 Å) [CsI₁₂ cuboctahedron]", "Cs2": "12 I (3 at 4.35, 6 at 4.36 and 3 at 4.39 Å) [CsI₁₂ cuboctahedron]", "Ca": "6 I (3 at 3.05 and 3 at 3.06 Å) [CaI₆ octahedron]", "Pb": "6 I at 3.14 Å [PbI₆ octahedron]", "I1": "2 Ca at 3.05 Å (180° apart) and 4 Cs (2 at 4.36 and 2 at 4.39 Å)", "I2": "1 Ca at 3.06 Å, 1 Pb at 3.14 Å and 4 Cs (2 at 4.35 and 2 at 4.36 Å)"}, "lowest_mixture_of_other_formulas": [{"formula": "CsCaI3", "space_group": "Pnma", "share_of_atoms": 0.667, "formation_energy_eV_per_atom": -1.859, "structure_is_from": "the Materials Project"}, {"formula": "CsPbI3", "space_group": "Pnma", "share_of_atoms": 0.333, "formation_energy_eV_per_atom": -1.196, "structure_is_from": "the Materials Project"}], "energy_above_that_mixture_meV_per_atom": 47}, "structure": {"cell": {"a": 8.724, "c": 10.689}, "sites": [["Cs", "1a", 0, 0, 0], ["Cs", "2d", "1/3", "2/3", 0.3359], ["Ca", "2d", "1/3", "2/3", 0.8388], ["Pb", "1b", 0, 0, 0.5], ["I", "3e", 0.5, 0, 0], ["I", "6i", 0.1694, 0.8306, 0.6705]], "relaxed_in": "r²SCAN+rVV10", "before_relaxation": {"source": "a calculated one from the Alexandria database", "space_group": "P-3m1", "cell": {"a": 8.88, "c": 10.898}, "sites": [["Cs", "1a", 0, 0, 0], ["Cs", "2d", "1/3", "2/3", 0.334], ["Ca", "2d", "1/3", "2/3", 0.8385], ["Pb", "1b", 0, 0, 0.5], ["I", "3e", 0.5, 0, 0], ["I", "6i", 0.1693, 0.8307, 0.6714]]}}, "notes_on_the_results": {"notes": ["Through its 6 I, Ca shares corners with 3 Ca (Ca–I–Ca 180°) and 3 Pb. Through its 6 I, Pb shares corners with 6 Ca. That count leaves out Cs.", "No moments survive from a start with parallel spins.", "The band gap is direct, at A."], "on_the_method": {"known_error": "On compounds with a large volume per atom in our tests, it missed measured formation enthalpies by 0.06 eV per atom and volumes by 1.7% on average. Its competing phases and elements may have used any of our builds. Put on one zero, their energies agreed within 0.13 meV per atom in nine of ten, but about one magnetic run in fifty ended in another state."}}, "run_times": {"relaxation_and_ground_state": ["The learned potential PET-MAD, first guess at the structure, which DFT may not use (15 atoms): 9 s on 4 vCPUs (AMD EPYC).", "r²SCAN+rVV10 single point, 2 runs (15 atoms, 18 k-points): 17 s and 36 s (spin-polarised) on 4 vCPUs (Intel Xeon).", "r²SCAN+rVV10 relaxation, 2 runs (15 atoms): 12 s (72 k-points, 2 steps) and 15 s (18 k-points, 6 steps) on 16 vCPUs (Intel Xeon).", "r²SCAN+rVV10 single point with band energies (15 atoms, 18 k-points, bands at 35 k-points): 21 s on 16 vCPUs (Intel Xeon).", "r²SCAN+rVV10 single point with band energies (15 atoms, 18 k-points, bands at 4 k-points): 23 s on 4 vCPUs (Intel Xeon).", "r²SCAN+rVV10+SOC single point with band energies, 2 runs (15 atoms, 18 k-points): 27 s (bands at 6 k-points) and 31 s (with a search for the band edges over many further k-points) on 16 vCPUs (Intel Xeon).", "Together these used 34 vCPU-minutes."]}}